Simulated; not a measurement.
{"formula": "LiSrIBr2", "space_group": "P2_1/m", "property": "effective masses", "method": {"name": "r²SCAN+rVV10 without spin–orbit coupling or phonons, as the bare bands' conductivity masses, averaged over each edge's carriers at 300 K", "program": "The DFT code and BoltzTraP2 26.3.1", "known_error": "We have no test on bands as narrow as its holes', whose masses depend strongly on the functional, and whose real carriers often hop as small polarons, while in our tests the electrons' masses of 12 semiconductors were 8% off HSE06's."}, "notes": ["A carrier's mass is the harmonic mean over directions.", "The distance to the next band is the least at one k-point, among the states within 0.1 eV of the edge.", "Spin–orbit coupling on its heavy atoms can change the masses markedly.", "Coordinates of k are in the reciprocal axes of the conventional cell.", "The remaining notes are on the crystal's structure and ground state.", "The gap of a halide in r²SCAN+rVV10 is typically 25 to 35% too narrow, by our tests.", "With spin–orbit coupling a gap in r²SCAN+rVV10 is usually too narrow, so it needn't be nearer the real one than the gap without."], "values": {"electron_mass_mₑ": 0.48, "electron_masses_by_direction_mₑ": {"at 6° from the normal to the bc plane": 0.4, "along b": 0.48, "at 6° from c": 0.61}, "electron_density_of_states_mass_mₑ": 0.49, "effective_density_of_conduction_states_at_300_K_per_cm3": 8.6e+18, "conduction_bottom_at": "Γ", "distance_to_the_next_conduction_band_eV": 0.18, "hole_mass_mₑ": 8.9, "hole_masses_by_direction_mₑ": {"along b": 5.2, "at 10° from the normal to the ab plane": 11, "at 10° from a": 19}, "hole_density_of_states_mass_mₑ": 13, "effective_density_of_valence_states_at_300_K_per_cm3": 1.2e+21, "valence_top_at": "near k = (0.5, 0.17, 0)", "distance_to_the_next_valence_band_eV": 0.07}, "structure": {"cell": {"a": 8.001, "b": 4.75, "c": 9.38, "beta": 91.38}, "sites": [["Li", "2e", 0.0802, 0.25, 0.0865], ["Sr", "2e", 0.7486, 0.25, 0.6022], ["I", "2e", 0.5146, 0.25, 0.3059], ["Br", "2e", 0.0075, 0.25, 0.3486], ["Br", "2e", 0.8113, 0.25, 0.938]], "relaxed_in": "r²SCAN+rVV10", "starting_structure": "a calculated one from the Alexandria database"}, "ground_state": {"method": "r²SCAN+rVV10", "program": "dft", "energy_above_hull_meV_per_atom": 72, "magnetic_order": "none"}, "run_times": {"this_property": ["r²SCAN+rVV10 single point with band energies, 6 runs (10 atoms, 32 k-points): from 9 s (bands at 170 k-points) to 22 s (bands at 320 k-points) on 16 vCPUs (Intel Xeon), summing to 91 s.", "r²SCAN+rVV10 single point with band energies (10 atoms, 32 k-points, bands at 1 k-point): 9 s on 4 vCPUs (Intel Xeon).", "BoltzTraP2, band interpolation and Boltzmann transport (10 atoms, 6 bands, 734 irreducible k-points): 18 s on 4 vCPUs (AMD EPYC).", "Together these used 26 vCPU-minutes."]}}